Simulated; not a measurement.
{"material": "amorphous La₀.₆Y₀.₄O₀.₉₁N₀.₃₉ on GaN", "family": "amorphous insulators on GaN and silicon carbide", "design": {"channel": "GaN", "host": "La", "guest": "Y", "share": 0.4, "nitrogen": 0.3}, "what": "one cell of amorphous La₀.₆Y₀.₄O₀.₉₁N₀.₃₉", "formula": "La24Y16N16O36", "method": "Quenched from the melt with the learned potential PET-MAD, which also gave the vibrations, and relaxed with its cell in r²SCAN (our DFT code). The gap with vibrations is from one snapshot, so its difference from the gap at rest is noisy. A gap is at Γ. It passes over one filled level for every 20 anions, and up to as many empty ones that are spread over fewer than ten atoms. The optical permittivity is from r²SCAN in VASP.", "check_against_measurements": {"summary": "Barriers for holes were compared with 18 photoemission values from three groups, mostly of simple oxides on GaN. A change of insulator within one group's values was 0.63 eV off, against 1.03 eV for predicting no change, but among the metal oxides alone it was hardly better than predicting no change. Barriers for electrons failed the same check (1.6 eV off, no better than no change), and oxynitrides, the interface's own dipole and the other properties are unchecked.", "properties": {"barrier for holes": {"bar": "missed, with an error in a change of 0.63 eV, where 0.5 was allowed and predicting no change gives 1.03", "least_change_taken_as_resolved": "0.65 eV"}}, "failed": {"barrier for electrons": "an error in a change of 1.63 eV, against a bar of 0.50 and 1.60 for predicting no change"}}, "known_limit": "Against 12 measured cases on GaN and SiC, ten of this method's conduction edges were within about 0.8 eV, as often high as low. MgO's was about 3 eV too low, and that of an oxide of Al and Ti 1.5 eV too high. So a change in the barrier for electrons between insulators was no better than predicting none.", "caveats": ["By our own rule, a cell is partly crystallised if its cations' strongest Bragg peak is over half a perfect crystal's. Glassy ones have 0.15 to 0.4 of it, and some lie between.", "The hybrid's gaps of these glasses can miss those of real films by about 2 eV either way. Silica's is 9.9 eV against a measured 8.9 (Afanas'ev and Stesmans, 2000), and MgO's barriers on GaN are 2.3 eV for holes and 0.1 for electrons, against a measured 1.2 and 2.8 (Supardan and colleagues, 2019)."], "quench_ps": 13.8, "partly_crystallised": true, "density_g_cm3": 5.229, "optical_permittivity_zz": 4.484, "gap_ev": {"r2scan": 1.916, "hse06": 2.639, "dielectric_dependent_pbe0": 3.171, "dielectric_dependent_pbe0_with_vibrations": 3.0}, "cations": {"La": {"anions_around": 5.375, "median_bond_angstrom": 2.445}, "Y": {"anions_around": 5.312, "median_bond_angstrom": 2.288}}, "largest_force_left_ev_angstrom": 0.026, "structure_from_learned_potential": {"lattice_angstrom": [[12.09, 0.0, 0.0], [0.0, 12.09, 0.0], [0.0, 0.0, 12.09]], "sites_fractional": [["La", 0.1118, 0.8209, 0.9784], ["O", 0.3955, 0.9734, 0.3803], ["O", 0.7471, 0.9844, 0.9377], ["La", 0.9224, 0.371, 0.0156], ["Y", 0.1354, 0.5106, 0.5165], ["O", 0.2513, 0.4436, 0.6801], ["La", 0.3971, 0.2894, 0.0668], ["N", 0.487, 0.8508, 0.5708], ["O", 0.982, 0.8297, 0.3548], ["N", 0.8112, 0.3251, 0.4886], ["Y", 0.68, 0.463, 0.4507], ["La", 0.4369, 0.5166, 0.6225], ["Y", 0.6362, 0.6829, 0.2792], ["O", 0.2095, 0.8938, 0.5533], ["Y", 0.3295, 0.954, 0.2097], ["La", 0.1079, 0.1439, 0.0435], ["N", 0.7128, 0.0406, 0.2324], ["Y", 0.3625, 0.9944, 0.5612], ["La", 0.3477, 0.007, 0.9326], ["O", 0.2247, 0.8311, 0.3059], ["O", 0.6387, 0.4534, 0.6551], ["La", 0.6586, 0.4196, 0.1396], ["N", 0.9413, 0.0893, 0.4286], ["O", 0.3268, 0.9552, 0.7419], ["O", 0.1208, 0.1499, 0.6571], ["N", 0.1012, 0.0028, 0.906], ["O", 0.8289, 0.3308, 0.1908], ["La", 0.8286, 0.9867, 0.5493], ["Y", 0.2103, 0.7324, 0.6406], ["Y", 0.2469, 0.2756, 0.602], ["La", 0.2207, 0.5239, 0.854], ["Y", 0.4672, 0.2339, 0.4011], ["N", 0.0367, 0.5772, 0.3801], ["O", 0.8512, 0.711, 0.8826], ["La", 0.6299, 0.0929, 0.0635], ["O", 0.6059, 0.3504, 0.3294], ["O", 0.1749, 0.058, 0.229], ["La", 0.8427, 0.8932, 0.2296], ["La", 0.0992, 0.6959, 0.2443], ["La", 0.3803, 0.7624, 0.4101], ["O", 0.4765, 0.798, 0.2444], ["O", 0.6094, 0.7094, 0.764], ["N", 0.5865, 0.2751, 0.0475], ["La", 0.8945, 0.0607, 0.8387], ["O", 0.0543, 0.6419, 0.6179], ["O", 0.9707, 0.7936, 0.1135], ["N", 0.545, 0.6155, 0.4505], ["O", 0.6223, 0.1305, 0.4682], ["O", 0.772, 0.5035, 0.9776], ["Y", 0.1645, 0.4712, 0.1082], ["La", 0.4076, 0.4845, 0.332], ["Y", 0.8665, 0.648, 0.06], ["O", 0.1197, 0.7805, 0.7889], ["O", 0.0954, 0.4191, 0.9445], ["N", 0.3551, 0.3097, 0.2623], ["O", 0.3334, 0.4713, 0.0013], ["O", 0.5049, 0.88, 0.9109], ["La", 0.105, 0.9656, 0.3978], ["Y", 0.9318, 0.4531, 0.2929], ["La", 0.185, 0.2386, 0.3212], ["La", 0.8961, 0.6829, 0.4563], ["Y", 0.6362, 0.7382, 0.5572], ["O", 0.1952, 0.6461, 0.0177], ["N", 0.4229, 0.3687, 0.5114], ["N", 0.117, 0.3296, 0.4848], ["O", 0.7298, 0.7573, 0.1275], ["O", 0.2765, 0.5869, 0.2258], ["N", 0.7808, 0.5646, 0.3312], ["N", 0.9875, 0.5348, 0.1368], ["O", 0.289, 0.8637, 0.0535], ["N", 0.9483, 0.9202, 0.681], ["La", 0.6794, 0.8174, 0.9369], ["La", 0.7783, 0.2032, 0.331], ["La", 0.6863, 0.2528, 0.618], ["Y", 0.1282, 0.9813, 0.724], ["N", 0.8283, 0.1465, 0.6732], ["O", 0.2874, 0.6166, 0.5079], ["O", 0.0911, 0.3142, 0.1707], ["O", 0.9362, 0.189, 0.9722], ["N", 0.7217, 0.8214, 0.4051], ["O", 0.8019, 0.6657, 0.6331], ["La", 0.3774, 0.6682, 0.0884], ["La", 0.5875, 0.9619, 0.3615], ["O", 0.5236, 0.5618, 0.184], ["La", 0.7281, 0.561, 0.7829], ["Y", 0.947, 0.7471, 0.7306], ["Y", 0.4529, 0.8085, 0.7516], ["Y", 0.9716, 0.2247, 0.5558], ["O", 0.4414, 0.0609, 0.1036], ["O", 0.3161, 0.1547, 0.4847], ["O", 0.2771, 0.1805, 0.968], ["O", 0.3412, 0.6678, 0.751]]}, "structure_after_r2scan": {"lattice_angstrom": [[12.074, 0.133, -0.155], [0.133, 12.397, 0.315], [-0.155, 0.315, 11.799]], "sites_fractional": [["La", 0.1146, 0.8271, 0.9818], ["O", 0.3836, 0.9651, 0.3731], ["O", 0.7779, 0.9729, 0.9878], ["La", 0.9269, 0.3674, 0.0341], ["Y", 0.1358, 0.5109, 0.5346], ["O", 0.2586, 0.4323, 0.687], ["La", 0.3953, 0.2882, 0.0613], ["N", 0.477, 0.8417, 0.5717], ["O", 0.9664, 0.8386, 0.3442], ["N", 0.8162, 0.3304, 0.4867], ["Y", 0.6767, 0.4674, 0.453], ["La", 0.4383, 0.5108, 0.6296], ["Y", 0.6241, 0.689, 0.2717], ["O", 0.1948, 0.893, 0.5418], ["Y", 0.3301, 0.9459, 0.196], ["La", 0.1265, 0.1578, 0.0191], ["N", 0.7051, 0.0439, 0.2346], ["Y", 0.3491, 0.9865, 0.5531], ["La", 0.3566, 0.0118, 0.915], ["O", 0.2149, 0.8287, 0.2852], ["O", 0.6472, 0.4571, 0.6581], ["La", 0.6529, 0.4222, 0.1403], ["N", 0.9483, 0.0972, 0.4294], ["O", 0.3167, 0.9376, 0.7359], ["O", 0.1322, 0.1455, 0.6512], ["N", 0.0979, 0.0089, 0.9021], ["O", 0.8297, 0.3398, 0.2054], ["La", 0.8309, 0.9942, 0.549], ["Y", 0.2157, 0.7364, 0.6483], ["Y", 0.2559, 0.2735, 0.6052], ["La", 0.2086, 0.5266, 0.8474], ["Y", 0.474, 0.2385, 0.4083], ["N", 0.0231, 0.5851, 0.4034], ["O", 0.8545, 0.7014, 0.8858], ["La", 0.6251, 0.0937, 0.0579], ["O", 0.6018, 0.3593, 0.3331], ["O", 0.1792, 0.0608, 0.2083], ["La", 0.8295, 0.8972, 0.1987], ["La", 0.0921, 0.6869, 0.2514], ["La", 0.3718, 0.757, 0.4053], ["O", 0.4634, 0.794, 0.2355], ["O", 0.6105, 0.7049, 0.7706], ["N", 0.5843, 0.2761, 0.0503], ["La", 0.8982, 0.0603, 0.8515], ["O", 0.0798, 0.6206, 0.6679], ["O", 0.9665, 0.7821, 0.1088], ["N", 0.5377, 0.615, 0.4517], ["O", 0.6302, 0.132, 0.4736], ["O", 0.7741, 0.5012, 0.9875], ["Y", 0.1665, 0.4693, 0.113], ["La", 0.4072, 0.4808, 0.332], ["Y", 0.8655, 0.6388, 0.0713], ["O", 0.121, 0.7947, 0.7888], ["O", 0.0891, 0.4256, 0.9464], ["N", 0.3536, 0.3109, 0.264], ["O", 0.3295, 0.472, 0.0077], ["O", 0.53, 0.9134, 0.8834], ["La", 0.0965, 0.9626, 0.3725], ["Y", 0.9269, 0.4547, 0.3215], ["La", 0.1903, 0.231, 0.3198], ["La", 0.877, 0.6951, 0.448], ["Y", 0.6277, 0.733, 0.558], ["O", 0.1846, 0.6466, 0.0146], ["N", 0.4321, 0.3677, 0.5202], ["N", 0.123, 0.3343, 0.4807], ["O", 0.7218, 0.7553, 0.1157], ["O", 0.2696, 0.5858, 0.2318], ["N", 0.7741, 0.5703, 0.3289], ["N", 0.9926, 0.5281, 0.1563], ["O", 0.3015, 0.8608, 0.0325], ["N", 0.9331, 0.9157, 0.6937], ["La", 0.6956, 0.8251, 0.925], ["La", 0.7788, 0.2024, 0.3323], ["La", 0.6969, 0.2571, 0.6214], ["Y", 0.1188, 0.9769, 0.7178], ["N", 0.8369, 0.1436, 0.6723], ["O", 0.2805, 0.6187, 0.5161], ["O", 0.1027, 0.304, 0.1568], ["O", 0.9442, 0.1964, 0.9668], ["N", 0.7018, 0.8172, 0.3986], ["O", 0.8062, 0.6706, 0.6353], ["La", 0.3679, 0.6643, 0.0818], ["La", 0.5819, 0.9679, 0.366], ["O", 0.5202, 0.5651, 0.1802], ["La", 0.7343, 0.5603, 0.7896], ["Y", 0.9514, 0.7407, 0.7371], ["Y", 0.4551, 0.806, 0.7568], ["Y", 0.9812, 0.2244, 0.555], ["O", 0.4398, 0.0592, 0.0973], ["O", 0.332, 0.1554, 0.4924], ["O", 0.2965, 0.1872, 0.9305], ["O", 0.346, 0.6654, 0.7617]]}, "run_times": ["r²SCAN and HSE06 on the channel's crystal in our DFT code (4 atoms): 11 s on 16 vCPUs (Intel Xeon).", "melt, quench and vibrations of the glass with PET-MAD, 6 runs (92 atoms): 1,525 to 1,939 s each on 4 vCPUs (AMD EPYC).", "r²SCAN relaxation of the glass in our DFT code, 6 runs (92 atoms): 209 to 1,640 s each on 16 vCPUs (AMD EPYC, Intel Xeon).", "levels of the glass in our DFT code, once with HSE06 and twice with dielectric-dependent PBE0, 6 runs (92 atoms): 271 to 1,135 s each on 16 vCPUs (AMD EPYC, Intel Xeon).", "melt and quench of the insulator on the channel with PET-MAD, 10 runs (275 atoms): 902 to 1,723 s each on 16 vCPUs (AMD EPYC).", "r²SCAN relaxation of the stack in our DFT code, 10 runs (365 atoms): 651 to 1,930 s each on 16 vCPUs (AMD EPYC, Intel Xeon)."]}